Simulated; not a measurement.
{"material": "C2/m TaTe₂(20-1) on Cmcm Zr₃AlN(021)", "family": "joints between two conductors", "design": {"substrate": "Zr3AlN", "film": "TaTe2", "fit": 1}, "method": "One abrupt interface between two stoichiometric slabs in vacuum, at 0 K, with the film strained to the substrate. Indices are on the axes of each space group's standard setting. Each crystal was relaxed beforehand in r²SCAN+rVV10 in VASP. The learned potential PET-MAD ranked its faces and endings, and with D3 chose the arrangement, and but for magnetic metals and some other magnets set the film's thinning and inner displacements and each slab's far face, which DFT holds as they are. r²SCAN+rVV10 in our DFT code (PAW, 480 eV, dipole correction) relaxed up to 6 Å on each side of the interface, and the same atoms of each slab alone, for up to three pairs of endings. The values are those of the pair with the highest work of separation less the cost of its two cuts, which is the potential's less what the bare slabs gain in DFT.", "check_against_measurements": {"summary": "The works were compared with published values for 30 pairs. The 6 pairs of solid elements, whose values rest on estimated surface energies, were 0.27 J/m² off (root mean square), but the 24 of a metal on a carbide, nitride or boride, mostly measured as liquid drops and then raised by 28% (the median by which the solid metals' calculated surface energies exceed their liquids' measured surface tensions), were 1.3 J/m² too high on average, and their differences hardly beat predicting none (1.15 against 1.26 J/m²). The work functions of 41 faces, nearly all of elements, were 0.31 eV off, and 0.11 eV too low on average. Works between other compounds, and the distance, are unchecked. About a fifth of the library was added after this comparison: most of its magnets, ordered alloys and semimetals, every crystal of over 24 atoms, and those with Pr, Nd or a noble gas.", "properties": {"work of separation": {"bar": "missed, with an error in a change of 1.18 J/m², against a bar of 0.45 and 1.44 for predicting no change", "least_change_taken_as_resolved": "1.45 J/m²"}, "contact potential": {"bar": "missed, with an error in a change of 0.41 eV, against a bar of 0.30 and 0.82 for predicting no change", "least_change_taken_as_resolved": "0.45 eV"}}}, "warnings": ["Nothing tests how far the two crystals would react in time, or whether this interface could be grown. Other faces, endings or oxygen contents can give very different values."], "caution": "Some of these results are doubtful; see the notes after them.", "substrate": {"formula": "Zr3AlN", "space_group": "Cmcm", "lattice_lengths_A": [3.361, 11.527, 8.983], "face": "(021)", "cells_in_the_ending": 1, "outer_planes_before_relaxing": "Zr, Zr₂Al at 0.6 Å, N at 1.6 Å, Zr₂Al at 2.7 Å", "on_the_relaxed_bare_face": "each element's outermost atom lies at a depth of 0.0 Å for Zr, 0.2 Å for Al and 1.5 Å for N", "bare_work_function_eV": 4.08}, "film": {"formula": "TaTe2", "space_group": "C2/m", "lattice_lengths_A": [14.91, 3.671, 9.456], "face": "(20-1)", "cells_in_the_ending": 1, "outer_planes_before_relaxing": "Te₂, Te at 0.6 Å, Ta₃ at 2.0 Å", "on_the_relaxed_bare_face": "each element's outermost atom lies at a depth of 0.0 Å for Te and 1.9 Å for Ta", "note": "The lattice lengths are the unstrained crystal's, and the bare levels the strained film's.", "bare_work_function_eV": 4.93}, "fit": "3 cells of TaTe₂(20-1) on 3 of Zr₃AlN(021), with [1-12] along [100], in 107.6 Å² and 144 atoms; the film is strained by +3.2% and −2.2% in the plane and +0.1% along its normal", "values": {"work_of_separation_J_per_m2": 1.72, "shortest_distance_across_A": 2.73, "contact_potential_eV": 0.86}, "standard_errors": {}, "definitions": {"work_of_separation_J_per_m2": "The energy to part the interface into two relaxed slabs, with the film still strained.", "shortest_distance_across_A": "The shortest distance between an atom of the substrate and one of the film.", "contact_potential_eV": "The film's work function less the substrate's, on the bare faces that join."}, "search": ["the learned potential PET-MAD, with D3's dispersion, relaxed 48 placings of 3 pairs of endings, and has a work of separation of 1.89 J/m² for this one", "Zr₃AlN ends, before relaxing and in one cell of its face, in Zr, Zr₂Al at 0.6 Å, N at 1.6 Å, Zr₂Al at 2.7 Å", "TaTe₂ ends, before relaxing and in one cell of its face, in Te₂, Te at 0.6 Å, Ta₃ at 2.0 Å"], "other_endings": ["in the same DFT with Zr₃AlN ending in N, Zr₂Al at 1.1 Å, Zr at 1.6 Å, N at 2.4 Å, which ranks 0.56 J/m² behind: contact potential +0.66 eV and work of separation 1.18 J/m², with a bare work function of 4.27 eV for Zr₃AlN and Te–Al nearest across (its joined cell's furthest atom, of Te, moved 0.88 Å; less sure, for a slab that may have changed form)", "in the same DFT with Zr₃AlN ending in N, Zr at 0.8 Å, Zr₂Al at 1.3 Å, N at 2.4 Å, which ranks 0.61 J/m² behind: contact potential +0.50 eV and work of separation 1.10 J/m², with a bare work function of 4.43 eV for Zr₃AlN and Te–Al nearest across (its joined cell's furthest atom, of Te, moved 0.79 Å; less sure, for a slab that may have changed form)"], "bonding": "shortest distance across 2.73 Å (Te–Al, the film's atom first); contacts within 1.17 times their covalent radii and 0.7 Å of both atoms' shortest: Te–Al 2.8 per nm² at 2.73–3.00 Å, Te–Zr 14.9 per nm² at 2.83–3.58 Å", "structure": {"cell_A": [[10.083, 0.0, 0.0], [-1.681, 10.673, 0.0], [0.0, 0.0, 40.32]], "symbols": "N Zr Al Zr Zr N Zr Zr Al Zr N Zr Al Zr Zr N Zr Zr Al Zr N Zr Al Zr Zr N Zr Zr Al Zr N Zr Al Zr Zr N Zr Zr Al Zr N Zr Al Zr Zr N Zr Zr Al Zr N Zr Al Zr Zr N Zr Zr Al Zr N Zr Al Zr Zr N Zr Zr Al Zr N Zr Al Zr Zr N Zr Zr Al Zr N Zr Al Zr Zr N Zr Zr Al Zr Te Te Te Ta Ta Ta Te Te Te Te Te Te Ta Ta Ta Te Te Te Te Te Te Ta Ta Ta Te Te Te Te Te Te Ta Ta Ta Te Te Te Te Te Te Ta Ta Ta Te Te Te Te Te Te Ta Ta Ta Te Te Te", "substrate_atoms": 90, "positions_from_the_learned_potential_A": [[1.68, 7.9, 7.08], [1.67, 5.91, 7.5], [1.68, 0.97, 7.9], [3.36, 3.3, 8.25], [3.36, 8.61, 8.0], [1.68, 4.42, 9.22], [3.36, 0.21, 10.15], [3.36, 5.58, 10.19], [1.68, 7.92, 10.4], [1.68, 2.84, 10.86], [1.68, 0.66, 11.59], [3.36, 9.17, 12.37], [3.36, 4.1, 12.78], [1.68, 6.45, 13.0], [3.36, 1.14, 13.03], [3.36, 7.56, 14.02], [1.68, 3.31, 15.01], [1.68, 8.67, 15.05], [1.68, 0.35, 15.26], [3.34, 5.98, 15.71], [3.36, 3.77, 16.44], [3.39, 1.59, 17.18], [1.63, 7.17, 17.75], [3.34, 9.52, 17.83], [1.71, 4.25, 17.91], [10.08, 0.01, 18.82], [3.37, 6.47, 19.86], [1.69, 1.12, 19.72], [3.43, 3.45, 20.13], [1.72, 8.99, 20.57], [5.04, 7.9, 7.08], [5.04, 5.91, 7.5], [5.04, 0.97, 7.9], [6.72, 3.3, 8.25], [6.72, 8.61, 8.0], [5.04, 4.42, 9.22], [6.72, 0.21, 10.15], [6.72, 5.58, 10.19], [5.04, 7.92, 10.4], [5.04, 2.84, 10.86], [5.04, 0.66, 11.59], [6.72, 9.17, 12.37], [6.72, 4.1, 12.78], [5.04, 6.45, 13.0], [6.72, 1.14, 13.03], [6.72, 7.56, 14.02], [5.04, 3.31, 15.01], [5.04, 8.67, 15.05], [5.04, 0.35, 15.26], [6.73, 5.99, 15.72], [6.72, 3.78, 16.43], [6.71, 1.6, 17.19], [5.0, 7.23, 17.64], [6.73, 9.54, 17.83], [5.04, 4.28, 17.88], [1.7, 10.62, 18.88], [6.72, 6.5, 19.7], [5.04, 1.03, 19.87], [6.65, 3.49, 19.99], [5.04, 9.02, 20.43], [8.4, 7.9, 7.08], [8.4, 5.91, 7.5], [8.4, 0.97, 7.9], [0.0, 3.3, 8.25], [-0.0, 8.61, 8.0], [8.4, 4.42, 9.22], [-0.0, 0.21, 10.15], [-0.0, 5.58, 10.19], [8.4, 7.92, 10.4], [8.4, 2.84, 10.86], [8.4, 0.66, 11.59], [0.0, 9.17, 12.37], [0.0, 4.1, 12.78], [8.4, 6.45, 13.0], [0.0, 1.14, 13.03], [0.0, 7.56, 14.02], [8.4, 3.31, 15.01], [8.4, 8.67, 15.05], [8.4, 0.35, 15.26], [0.01, 5.96, 15.68], [0.01, 3.78, 16.45], [-0.01, 1.61, 17.16], [8.47, 7.22, 17.66], [0.01, 9.54, 17.84], [8.4, 4.29, 17.89], [5.03, 10.65, 18.84], [-0.1, 6.45, 19.97], [8.38, 1.13, 19.81], [-0.01, 3.44, 19.97], [8.37, 9.24, 20.56], [7.57, 7.73, 33.24], [4.76, 5.37, 33.19], [1.1, 6.53, 32.73], [8.6, 6.07, 31.32], [5.49, 7.32, 31.27], [2.97, 5.01, 31.23], [0.38, 4.56, 29.85], [6.79, 5.71, 29.37], [3.42, 6.92, 29.31], [1.15, 6.66, 26.01], [7.92, 7.75, 26.06], [4.6, 5.18, 25.98], [2.13, 4.64, 24.5], [-0.36, 2.67, 24.46], [5.92, 6.93, 24.45], [3.41, 7.03, 22.74], [0.43, 4.56, 22.43], [7.07, 5.63, 22.39], [8.69, 0.61, 33.24], [4.2, 8.93, 33.19], [0.54, 10.09, 32.73], [8.04, 9.63, 31.32], [6.61, 0.2, 31.27], [2.41, 8.57, 31.23], [-0.18, 8.11, 29.85], [6.23, 9.27, 29.37], [2.86, 10.48, 29.31], [0.67, 10.14, 26.49], [9.02, 0.64, 26.37], [4.3, 8.92, 25.8], [1.82, 8.96, 24.33], [8.99, 5.7, 24.42], [7.06, 0.62, 24.55], [4.69, 0.09, 22.64], [-0.17, 7.98, 22.71], [6.5, 9.26, 22.94], [8.13, 4.17, 33.24], [5.32, 1.81, 33.19], [1.66, 2.97, 32.73], [9.16, 2.51, 31.32], [6.05, 3.76, 31.27], [3.53, 1.45, 31.23], [0.94, 1.0, 29.85], [7.35, 2.15, 29.37], [3.99, 3.36, 29.31], [1.64, 2.91, 26.46], [8.34, 4.09, 26.48], [5.23, 1.87, 26.04], [2.78, 1.29, 24.47], [-1.19, 10.04, 24.44], [6.59, 3.79, 24.39], [4.01, 3.41, 22.93], [0.95, 1.08, 22.42], [7.72, 2.18, 22.47]], "relaxed_positions_A": [[1.68, 7.9, 7.08], [1.67, 5.91, 7.5], [1.68, 0.97, 7.9], [3.36, 3.3, 8.25], [3.36, 8.61, 8.0], [1.68, 4.42, 9.22], [3.36, 0.21, 10.15], [3.36, 5.58, 10.19], [1.68, 7.92, 10.4], [1.68, 2.84, 10.86], [1.68, 0.66, 11.59], [3.36, 9.17, 12.37], [3.36, 4.1, 12.78], [1.68, 6.45, 13.0], [3.36, 1.14, 13.03], [3.36, 7.56, 14.02], [1.68, 3.31, 15.01], [1.68, 8.67, 15.05], [1.68, 0.35, 15.26], [3.34, 5.96, 15.7], [3.36, 3.77, 16.46], [3.38, 1.59, 17.18], [1.61, 7.16, 17.76], [3.35, 9.51, 17.8], [1.71, 4.23, 17.93], [10.07, -0.01, 18.84], [3.37, 6.46, 19.88], [1.7, 1.12, 19.74], [3.44, 3.45, 20.21], [1.67, 9.03, 20.56], [5.04, 7.9, 7.08], [5.04, 5.91, 7.5], [5.04, 0.97, 7.9], [6.72, 3.3, 8.25], [6.72, 8.61, 8.0], [5.04, 4.42, 9.22], [6.72, 0.21, 10.15], [6.72, 5.58, 10.19], [5.04, 7.92, 10.4], [5.04, 2.84, 10.86], [5.04, 0.66, 11.59], [6.72, 9.17, 12.37], [6.72, 4.1, 12.78], [5.04, 6.45, 13.0], [6.72, 1.14, 13.03], [6.72, 7.56, 14.02], [5.04, 3.31, 15.01], [5.04, 8.67, 15.05], [5.04, 0.35, 15.26], [6.73, 5.96, 15.7], [6.72, 3.77, 16.45], [6.72, 1.6, 17.19], [5.01, 7.2, 17.65], [6.73, 9.53, 17.82], [5.04, 4.24, 17.92], [1.69, 10.61, 18.86], [6.74, 6.48, 19.73], [5.05, 1.03, 19.81], [6.62, 3.5, 20.08], [5.07, 9.03, 20.46], [8.4, 7.9, 7.08], [8.4, 5.91, 7.5], [8.4, 0.97, 7.9], [0.0, 3.3, 8.25], [-0.0, 8.61, 8.0], [8.4, 4.42, 9.22], [-0.0, 0.21, 10.15], [-0.0, 5.58, 10.19], [8.4, 7.92, 10.4], [8.4, 2.84, 10.86], [8.4, 0.66, 11.59], [0.0, 9.17, 12.37], [0.0, 4.1, 12.78], [8.4, 6.45, 13.0], [0.0, 1.14, 13.03], [0.0, 7.56, 14.02], [8.4, 3.31, 15.01], [8.4, 8.67, 15.05], [8.4, 0.35, 15.26], [0.01, 5.94, 15.67], [0.01, 3.78, 16.46], [-0.0, 1.6, 17.18], [8.47, 7.19, 17.66], [0.0, 9.54, 17.83], [8.4, 4.24, 17.93], [5.04, 10.63, 18.83], [-0.12, 6.49, 20.05], [8.38, 1.14, 19.8], [0.05, 3.48, 20.06], [8.34, 9.22, 20.57], [7.63, 7.73, 33.33], [4.81, 5.37, 33.29], [1.15, 6.53, 32.83], [8.65, 6.07, 31.42], [5.54, 7.32, 31.37], [3.02, 5.01, 31.33], [0.43, 4.56, 29.95], [6.84, 5.71, 29.47], [3.48, 6.92, 29.41], [1.19, 6.7, 26.01], [7.93, 7.77, 26.21], [4.6, 5.22, 26.0], [2.09, 4.57, 24.65], [-0.33, 2.57, 24.57], [6.0, 6.98, 24.55], [3.49, 7.21, 22.64], [0.41, 4.53, 22.56], [7.07, 5.71, 22.44], [8.75, 0.61, 33.33], [4.25, 8.93, 33.29], [0.59, 10.09, 32.83], [8.09, 9.63, 31.42], [6.66, 0.2, 31.37], [2.46, 8.57, 31.33], [-0.13, 8.12, 29.95], [6.28, 9.27, 29.47], [2.92, 10.48, 29.41], [0.63, 10.14, 26.53], [8.99, 0.63, 26.58], [4.32, 8.95, 25.87], [1.91, 9.07, 24.37], [8.93, 5.72, 24.51], [7.18, 0.6, 24.65], [4.55, 0.22, 22.6], [-0.15, 8.05, 22.83], [6.5, 9.28, 23.0], [8.19, 4.17, 33.33], [5.37, 1.81, 33.29], [1.71, 2.97, 32.83], [9.21, 2.51, 31.42], [6.1, 3.76, 31.37], [3.58, 1.45, 31.33], [0.99, 1.0, 29.95], [7.4, 2.15, 29.47], [4.04, 3.36, 29.41], [1.62, 2.9, 26.64], [8.34, 4.1, 26.57], [5.25, 1.86, 26.02], [2.72, 1.37, 24.56], [-1.31, 10.11, 24.54], [6.64, 3.83, 24.44], [3.97, 3.49, 23.0], [0.94, 1.05, 22.47], [7.71, 2.15, 22.52]], "largest_force_eV_per_A": 0.056}, "notes_on_the_results": {"warnings": ["In the joined cell, through much of the slab of TaTe₂, some distances between neighbours have changed by about 0.3 Å beyond any strain, so it may no longer have the structure that is named."]}, "run_times": ["structure search with the learned potential PET-MAD and D3 (144 atoms): 280 s on 16 vCPUs (AMD EPYC).", "r²SCAN+rVV10 relaxation of a slab in our DFT code, 7 runs (54 to 144 atoms): 61 to 665 s each on 16 vCPUs (AMD EPYC, Intel Xeon).", "r²SCAN+rVV10 single point of a slab in our DFT code, 7 runs (54 to 144 atoms): 78 to 483 s each on 16 vCPUs (AMD EPYC, Intel Xeon)."]}